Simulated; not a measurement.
{"formula": "Sr2Eu2SbAsO", "space_group": "I4mm", "property": "Mössbauer parameters", "of": {"nucleus": "121Sb"}, "method": {"name": "r²SCAN+rVV10", "program": "dft", "known_error": "In our tests its isomer shifts missed 16 measured ones by 0.5 mm/s on average, and its quadrupole couplings missed 83 measured ones of various elements, three of them Sb's, by 10% in the median."}, "notes": ["The parameters are for atoms at rest. Velocities are for the γ ray of 37.13 keV. The coupling is eQVzz, for the ground level's tabulated quadrupole moment Q of −543 mb (Stone, IAEA, INDC(NDS)-0833, 2021).", "The hyperfine field rests on the calculated magnetic order, leaves out its orbital and dipolar parts, and isn't given as a value. At Sb in Pd₂MnSb it was 15% too large (Phys. Rev. C 13, OSTI 7362589).", "The isomer shift is against InSb, from the density at the nucleus by a straight line that is fitted to the measured shifts of 16 sites. In our tests that line put InSb itself at +0.47 mm/s, and not at zero. How well it ranks similar crystals hasn't been tested.", "Spin–orbit coupling is left out, which can move the gradients at and beside Eu and Sb. In our tests it moved some heavy elements' by next to nothing, and Bi's in Bi₂Se₃ by over half.", "The gradients are those of the magnetic state, whose order, uneven filling of the orbitals or slight distortion can give a site a gradient or an asymmetry that the structure's symmetry forbids.", "The remaining notes are on the crystal's structure and ground state.", "r²SCAN can make the volume of a compound of divalent Eu 5% too small."], "caution": "The crystal's structure or ground state is in some doubt; see the notes after the results.", "values": {"sites": {"Sb": {"isomer_shift_mm_per_s": 1.7, "quadrupole_coupling_mm_per_s": 1.54, "Vzz_1e21_V_per_m2": -3.5, "asymmetry": 0, "Vzz_axis": "along c (towards a neighbouring Sr)", "contact_hyperfine_field_T": null}}}, "structure": {"cell": {"a": 4.802, "c": 16.86}, "sites": [["Sr", "2a", 0, 0, 0], ["Sr", "2a", 0, 0, 0.3472], ["Eu", "4b", 0, 0.5, 0.1618], ["Sb", "2a", 0, 0, 0.8022], ["As", "2a", 0, 0, 0.535], ["O", "2a", 0, 0, 0.1507]], "relaxed_in": "r²SCAN+rVV10", "starting_structure": "a calculated one from the Open Quantum Materials Database"}, "ground_state": {"method": "r²SCAN+rVV10", "program": "dft", "energy_above_hull_meV_per_atom": 3, "magnetic_order": "ferromagnetic", "kind_of_order_is_decided_in_this_method": false}, "notes_on_the_results": {"notes": ["At Sb the calculation gives a contact hyperfine field of −12.5 T, counted as positive along the crystal's net spin moment.", "By Löwdin's projections, Sb's valence shell holds 1.43 s and 3.97 p electrons, of which the p orbital along the axis of Vzz holds 1.33 electrons, and the two across it 1.32 each on average. These counts move charge from anions to cations, so they compare only between sites with like neighbours, and to about 0.03 electron. In our tests an imbalance of under 0.2 electron followed the gradient poorly. In a few test crystals an s electron was worth about −19 mm/s of shift, and a p electron +1.", "The remaining notes are on the crystal's structure and ground state.", "The magnetic order is undecided, since the lowest states are too close to rank with confidence.", "r²SCAN puts europium's filled 4f states too high, which often closes a gap, and then makes its magnetic order unreliable. In that functional the crystal's electrons nearly fill whole bands, so the real one may well be a semiconductor.", "Spin–orbit coupling takes the ground state's density of states at the Fermi level from 0.07 to 0.47 per eV per atom.", "r²SCAN+rVV10 can choose the wrong magnetic order in a metal."]}, "run_times": {"this_property": ["r²SCAN+rVV10 single point with electric field gradients, 2 runs (7 atoms, spin-polarised): 39 s (1,125 k-points) and 50 s (2,304 k-points) on 16 vCPUs (AMD EPYC).", "r²SCAN+rVV10 single point (7 atoms, 512 k-points, spin-polarised): 2.7 min on 16 vCPUs (Intel Xeon).", "Together these used 67 vCPU-minutes."]}}